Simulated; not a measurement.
{"formula": "BaAg2F8", "space_group": "I422", "property": "relaxed structure and formation energy", "method": {"name": "r²SCAN", "program": "dft", "known_error": "On oxides and halides in our tests, it missed measured formation enthalpies by 0.07 eV per atom and volumes by 1% on average. Its competing phases and elements may have used one too. Put on one zero, their energies agreed within 0.13 meV per atom in nine of ten, but about one magnetic run in fifty ended in another state."}, "notes": ["A learned potential took the relaxation's first steps, and DFT finished it. No distortion of lower symmetry was looked for, except any that an order of spins or orbitals brings, so the crystal may be unstable against one.", "The hull is built from a list of measured and predicted phases of these elements, in the same method. Most of those were relaxed by a learned potential and then loosely by DFT, which in a few left the potential's cell as it was.", "In our tests the cohesive energies of 22 transition metals missed by 0.4 eV per atom on average, and a compound carries its elements' errors in proportion.", "The formation energy is relative to fcc Ag, bcc Ba and F₂ molecules.", "In our tests on oxides and fluorides of Cu or Ag that is beyond divalent, the gap in r²SCAN was typically 45 to 65% narrower than HSE06's, which may itself be too wide."], "structure": {"cell": {"a": 5.654, "c": 12.135}, "sites": [["Ag", "4d", 0, 0.5, 0.25], ["Ba", "2a", 0, 0, 0], ["F", "16k", 0.1694, 0.3248, 0.8603]], "relaxed_in": "r²SCAN", "before_relaxation": {"source": "a calculated one, made by putting other elements into a structure from the Materials Project or the Crystallography Open Database and relaxing it with the learned potential PET-OMat", "space_group": "I422", "cell": {"a": 5.982, "c": 11.854}, "sites": [["Ag", "4d", 0, 0.5, 0.25], ["Ba", "2a", 0, 0, 0], ["F", "16k", 0.1582, 0.3294, 0.8641]]}}, "values": {"formation_energy_eV_per_atom": -2.047, "energy_above_hull_meV_per_atom": 18, "cohesive_energy_eV_per_atom": 3.39, "band_gap_eV": 2.12, "gap_is_direct": false, "least_direct_gap_eV": 2.22, "density_g_per_cm3": 4.32, "volume_Å3_per_atom": 17.63, "magnetic_order": "none", "dimensions_of_bonding": 3, "is_polar": false, "nearest_neighbours_Å": {"Ag–F": 1.92, "Ba–F": 2.68}, "neighbours": {"Ag": "4 F at 1.92 Å [AgF₄ square]", "Ba": "8 F at 2.68 Å", "F": "1 Ag at 1.92 Å and 1 Ba at 2.68 Å"}, "shortest_distances_of_other_pairs_Å": {"Ag–Ag": 4.0}, "lowest_mixture_of_other_formulas": [{"formula": "BaAgF5", "space_group": "P-1", "share_of_atoms": 0.636, "formation_energy_eV_per_atom": -2.512, "structure_is_by_analogy": true}, {"formula": "AgF3", "space_group": "R-3c", "share_of_atoms": 0.364, "formation_energy_eV_per_atom": -1.162, "structure_is_from": "our own calculations"}], "energy_above_that_mixture_meV_per_atom": -26}, "notes_on_the_results": {"notes": ["Through its 4 F, Ag shares corners with 4 Ba. Through its 8 F, Ba shares corners with 8 Ag.", "The crystal lies 18 meV per atom above another structure of this formula, one built by analogy with a form of BaAu₂F₈, in space group I-4. That structure has a formation energy of −2.065 eV per atom and 15.6 Å³ per atom, and is listed with 22 atoms in its primitive cell. On its own mesh of k-points, that structure's gap is 2.3 eV in r²SCAN.", "No moments survive from a start with parallel spins.", "The band gap is indirect, from the zone-boundary point k = (0, 0, 1) to the zone-boundary point k = (0.5, 0.5, 0). The least direct gap lies at a point near k = (0, 0, 0.83). Here k is in the reciprocal axes of the conventional cell."]}, "run_times": {"relaxation_and_ground_state": ["r²SCAN single point, 2 runs (11 atoms): 13 s (200 k-points) and 16 s (75 k-points, spin-polarised) on 4 vCPUs (AMD EPYC).", "r²SCAN relaxation (11 atoms, 75 k-points, 5 steps): 17 s on 4 vCPUs (AMD EPYC).", "r²SCAN single point with band energies, 2 runs (11 atoms, 75 k-points): 10 s (bands at 7 k-points) and 15 s (bands at 35 k-points) on 4 vCPUs (AMD EPYC).", "Together these used 4.7 vCPU-minutes."]}}